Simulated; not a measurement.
{"formula": "CsCO3", "space_group": "P2_1/c", "property": "refractive index and optical absorption", "method": {"name": "r²SCAN by independent particles, moved to HSE06's gap, without excitons, local fields, phonons or spin–orbit coupling", "program": "dft", "known_error": "In our tests on 54 crystals with direct gaps over 1.2 eV, it missed the refractive index measured below the gap by 3% on average, while Abbe numbers were about a quarter too high, and absorption near the edge was often only half the measured."}, "notes": ["The onsets share the error of HSE06's gap. In our tests on 19 crystals other than halides to which it gave over 6 eV, HSE06 missed the measured gap, mostly an edge of absorption, by 0.65 eV on average, and was usually too narrow.", "The remaining notes are on the crystal's structure and ground state.", "The gap in r²SCAN is typically 20 to 30% too narrow, by our tests."], "caution": "The crystal's structure or ground state is in some doubt; see the notes after the results.", "values": {"refractive_index_at_long_wavelengths": 1.58, "electronic_permittivity": 2.5, "refractive_index_at_589_nm": 1.6, "refractive_index_at_589_nm_by_polarisation": {"at 15° from c": 1.54, "at 16° from a": 1.62, "along b": 1.62}, "birefringence_at_long_wavelengths": 0.078, "birefringence_at_589_nm": 0.081, "abbe_number": 58, "onset_of_direct_absorption_at_1_per_μm_eV": 6.53, "onset_above_band_gap_eV": 0.03, "onset_of_direct_absorption_at_10_per_μm_eV": 6.55, "direct_absorption_at_589_nm_per_μm": 0, "efficiency_of_an_ideal_solar_cell_0.5_μm_thick_by_direct_absorption_percent": 0.0}, "structure": {"cell": {"a": 5.334, "b": 5.989, "c": 11.178, "beta": 88.15}, "sites": [["Cs", "4e", 0.0466, 0.2157, 0.3593], ["C", "4e", 0.4523, 0.7356, 0.4], ["O", "4e", 0.2221, 0.7162, 0.3935], ["O", "4e", 0.3983, 0.1254, 0.6437], ["O", "4e", 0.4132, 0.0783, 0.0321]], "relaxed_in": "r²SCAN", "starting_structure": "a calculated one from the Alexandria database"}, "ground_state": {"method": "r²SCAN", "program": "dft", "energy_above_hull_meV_per_atom": 52, "magnetic_order": "none"}, "notes_on_the_results": {"notes": ["Every transition is moved up by 1.60 eV, which makes the least direct gap 6.53 eV, as in HSE06. The band gap in HSE06 is 6.49 eV, and without phonons nothing is absorbed between the two.", "The transition across r²SCAN's least direct gap, at Γ, is weak: its Kane energy 2|p|²/m is 0.60 eV, as a mean over polarisations. That is summed over the 2 transitions within about 0.03 eV of the lowest. The first transition at that point whose mean Kane energy is 1 eV or more lies 2.22 eV higher. But absorption is strong just above that gap, so the transition across the least direct gap doesn't describe the edge.", "Some polarisation reaches 1 per μm at 6.53 eV, and at 6.62 eV all of them do, a spread of 0.10 eV. The first polarisation lies along b and the last at 16° from a, 90° apart.", "Up to 14 eV, the mean ε₂, smoothed by 0.1 eV, has 5 peaks, of which the lowest in energy and the most prominent are 2.6 at 6.6 eV, 0.96 at 7.6 eV, 5.3 at 9.6 eV and 1.4 at 11.3 eV.", "The remaining notes are on the crystal's structure and ground state.", "Another structure of this formula, one built by analogy with a form of RbCO₃, in space group C2/c, lies 11 meV per atom below the crystal."]}, "run_times": {"this_property": ["HSE06 single point with band energies (20 atoms, 18 k-points, bands at 7 k-points): 33 s on 16 vCPUs (Intel Xeon).", "r²SCAN single point with independent-particle optics (20 atoms, 48 k-points, 24-point k-mesh for the optics, 133 bands, k·p interpolation between the k-points): 50 s on 4 vCPUs (AMD EPYC).", "r²SCAN single point with independent-particle optics (20 atoms, 48 k-points, 1 k-point for the optics, 43 empty bands): 25 s on 4 vCPUs (AMD EPYC).", "Together these used 14 vCPU-minutes."]}}